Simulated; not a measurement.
{"material": "amorphous SiO₂/largely crystalline HfO₂ with an oxide layer of 75% Ba and 25% Rb", "family": "dipole layers between amorphous silica and largely crystalline hafnia", "design": {"dopant": "Ba", "codopant": "Rb", "share": 25}, "added_cations_1e14_per_cm2": {"Ba": 5.44, "Rb": 1.81}, "method": "Learned potentials made this structure. NEP89 quenched the two films, and PET-MAD relaxed them, and then, with every mass set to 25 u, melted the middle of the stack at 5000 K, held it at 3200 K for 4.5 ps, cooled it to 1400 K in 9 ps and then to 100 K, and relaxed it. r²SCAN at 500 eV (PAW, Γ point, dipole correction) then relaxed it for up to 12 steps, towards 0.12 eV/Å. Atoms tagged 0 stayed where the potentials put them, and those tagged 2 moved as one body. The undoped stacks' and crystalline oxides' values were calculated beforehand in the DFT code, with the same PAW files. A threshold shift is the vacuum step of a blank, which is the same stack with a layer of HfO₂, less this stack's.", "check_against_measurements": "This method missed its check: for six elements, differences between mean shifts were 0.32 V off, where 0.25 was allowed and predicting no change gives 0.44. That supports a large change's direction, and not its size. The other quantities are unchecked. No measured shift was compared for Ba. No measured shift was compared for Rb.", "limits": "There is no silicon channel, gate metal or fixed charge, and the layer was put at the interface by hand. The potentials have no explicit long-range electrostatics. PET-MAD's energies favour large dipoles more than r²SCAN's do, so it probably exaggerates differences between layers. The slab's free faces can set its gap. The melt's height is fixed by an assumed volume for each oxide, which the added thickness mostly repeats.", "note": "This is one small glass. Its step scatters from glass to glass by 0.6 to 1.2 V, depending on the layer, so only the mean of many is a prediction. A state's shares are as the DFT code divides it among the atoms, and another division would give other shares.", "zero_of_the_shifts": "The blank only adds HfO₂ to HfO₂, which should shift nothing, yet its vacuum step lies 0.26 ± 0.05 V from that of the stack with no layer, for an unknown cause. So the zero of these shifts is unsure by about that much, and those from the blank were mostly more negative than the measured ones.", "threshold_shift_of_all_cells_V": {"mean": -1.419, "standard_error": 0.091, "cells": 123, "mean_from_the_stack_with_no_layer": -1.155}, "r2SCAN": {"vacuum_step_hafnia_less_silica_eV": -0.693, "slab_gap_eV": 3.553, "highest_filled_state_shares": {"Si": 0.0, "O": 0.96, "Hf": 0.04, "Ba": 0.01, "Rb": 0.0}, "lowest_empty_state_shares": {"Si": 0.0, "O": 0.46, "Hf": 0.53, "Ba": 0.01, "Rb": 0.0}, "threshold_shift_V": -0.467, "largest_force_left_eV_per_angstrom": 0.081, "dopants": {"Ba": {"effective_coordination_number": 5.86, "oxygen_bond_angstrom": 2.755, "share_of_its_oxygens_on_Si": 0.34, "share_of_its_oxygens_on_Hf": 0.66}, "Rb": {"effective_coordination_number": 5.31, "oxygen_bond_angstrom": 2.883, "share_of_its_oxygens_on_Si": 0.6, "share_of_its_oxygens_on_Hf": 0.4}}, "Si_O_Si_bridges": 45, "oxygens_on_one_Si": 6, "O_O_bonds": 0}, "structure_from_the_learned_potentials": {"cell_angstrom": [10.5, 10.5, 30.0], "elements": "Si Si O O Si O Si O Si Si O O O O O O Si O O Si O O Si O O O O O Si O O O O Si O O Si Si O O Si O Si Si O O Si Si O O O O O O Si O O O O O O O Si O O Si O Si Si O O Si O O O O O O Hf O Hf O O O Hf O O O O O O O Hf O O Hf O O O Hf O Hf Hf Hf Hf O Hf O Hf Hf O Hf O O O O O Hf O O Hf Hf O O Hf Hf O O O O O O O O O Hf Hf O O O Hf O Hf Hf Ba Rb O Ba Ba Ba O O O O O O Ba Ba Rb", "tags": "010100001110000111011110010011111110011000011100010101100011100111101110222111122111211111221222111121221221211221212112212121111211122211211112111111111111111", "positions_angstrom": [[4.026, 0.804, 6.164], [7.026, 4.372, 11.067], [7.85, 9.579, 5.318], [7.982, 7.061, 9.728], [6.425, 9.243, 6.076], [7.815, 1.216, 8.532], [9.622, 6.257, 5.993], [5.628, 2.714, 8.811], [4.998, 8.293, 10.94], [4.478, 2.931, 11.809], [8.329, 5.082, 11.786], [0.784, 2.546, 5.473], [5.471, 4.987, 5.524], [0.204, 5.222, 5.293], [9.85, 6.064, 7.612], [5.483, 7.714, 9.481], [6.95, 2.085, 9.527], [1.64, 10.326, 9.777], [6.724, 6.075, 7.585], [6.565, 6.565, 9.129], [10.165, 4.532, 9.729], [3.934, 3.67, 10.467], [9.923, 4.77, 11.323], [9.876, 7.841, 5.646], [8.093, 5.905, 5.484], [6.065, 9.348, 11.651], [2.8, 4.302, 5.412], [1.184, 4.244, 7.486], [0.144, 3.23, 13.856], [6.953, 1.156, 10.844], [1.532, 6.262, 9.297], [2.732, 2.199, 8.852], [7.786, 3.339, 10.093], [4.037, 3.23, 8.889], [0.963, 4.312, 14.671], [3.598, 0.368, 7.697], [8.024, 10.09, 8.441], [0.927, 7.142, 10.545], [4.745, 7.209, 12.056], [4.524, 2.376, 6.008], [1.084, 0.961, 5.776], [5.212, 10.276, 5.692], [9.383, 9.387, 5.888], [8.828, 8.213, 10.484], [9.199, 2.814, 14.413], [3.269, 2.884, 12.901], [1.238, 4.073, 5.874], [2.177, 0.593, 8.486], [4.113, 4.438, 7.665], [4.728, 1.304, 11.796], [6.049, 7.687, 5.677], [3.872, 9.384, 10.501], [2.629, 0.649, 5.296], [8.304, 9.639, 9.932], [6.113, 0.44, 12.021], [6.734, 9.429, 7.678], [9.28, 9.691, 7.493], [1.032, 0.646, 7.364], [6.177, 5.341, 10.118], [0.33, 6.098, 11.657], [10.307, 8.04, 9.849], [10.432, 10.447, 5.195], [4.257, 4.004, 6.107], [6.822, 0.561, 13.434], [1.088, 1.859, 13.785], [2.42, 9.677, 11.061], [1.82, 8.193, 11.409], [0.467, 5.274, 8.506], [2.61, 1.402, 13.408], [10.444, 3.546, 12.212], [2.26, 0.186, 12.305], [6.55, 6.152, 5.991], [5.416, 9.756, 23.993], [7.882, 8.337, 22.651], [2.866, 9.88, 24.107], [5.057, 3.875, 16.412], [8.657, 9.863, 20.456], [0.026, 1.373, 22.057], [5.056, 5.668, 17.026], [10.389, 9.908, 24.15], [9.718, 1.333, 23.797], [3.54, 9.839, 20.202], [0.037, 7.989, 22.002], [5.759, 7.191, 15.722], [9.485, 4.671, 23.664], [8.614, 8.363, 18.4], [2.921, 0.819, 18.176], [7.498, 6.735, 20.754], [8.125, 1.391, 18.796], [0.245, 4.764, 22.011], [2.978, 6.538, 24.034], [7.906, 4.485, 22.48], [7.306, 10.109, 18.719], [0.482, 2.996, 23.943], [8.351, 6.363, 24.124], [6.638, 9.942, 22.424], [7.094, 5.735, 17.557], [4.794, 3.028, 19.71], [4.686, 5.938, 19.126], [1.806, 9.683, 18.85], [5.446, 1.281, 22.188], [4.774, 8.243, 19.867], [4.121, 8.22, 23.545], [1.811, 2.992, 22.418], [9.869, 9.275, 16.522], [2.634, 8.247, 22.131], [1.522, 9.943, 22.5], [0.636, 7.974, 19.273], [4.173, 1.033, 23.798], [9.837, 0.942, 19.885], [2.127, 5.997, 20.162], [9.543, 8.012, 23.702], [0.291, 6.423, 24.006], [5.293, 8.057, 21.874], [2.711, 4.785, 22.19], [0.041, 0.121, 18.141], [5.699, 1.724, 24.805], [3.806, 4.622, 20.356], [5.941, 8.397, 18.294], [8.568, 2.943, 24.506], [6.847, 6.312, 22.607], [0.555, 4.503, 19.788], [7.957, 0.853, 23.076], [8.956, 7.554, 15.756], [4.24, 4.92, 23.699], [9.272, 7.705, 20.151], [1.204, 4.818, 17.932], [7.652, 9.8, 16.664], [6.016, 10.018, 20.376], [3.397, 2.997, 23.868], [1.268, 8.464, 16.839], [3.162, 6.168, 16.572], [2.161, 3.236, 20.383], [5.47, 6.749, 23.981], [2.651, 1.129, 22.276], [1.604, 6.447, 22.436], [7.363, 7.596, 16.922], [1.001, 10.275, 20.561], [5.929, 4.276, 24.485], [5.218, 4.983, 21.895], [4.456, 1.042, 19.499], [5.605, 0.636, 17.99], [1.853, 6.778, 17.982], [6.758, 2.79, 23.566], [9.477, 0.386, 12.708], [9.46, 4.844, 16.376], [5.934, 3.701, 12.117], [7.009, 7.275, 13.358], [7.209, 1.742, 15.672], [7.443, 4.204, 19.641], [8.857, 8.309, 12.058], [3.249, 8.16, 18.489], [9.931, 10.334, 15.011], [9.6, 5.813, 19.538], [9.872, 2.948, 19.827], [3.406, 0.871, 14.67], [4.187, 9.485, 16.241], [2.624, 3.019, 16.376], [2.521, 6.349, 13.714]]}, "structure_after_r2SCAN": {"cell_angstrom": [10.5, 10.5, 30.0], "elements": "Si Si O O Si O Si O Si Si O O O O O O Si O O Si O O Si O O O O O Si O O O O Si O O Si Si O O Si O Si Si O O Si Si O O O O O O Si O O O O O O O Si O O Si O Si Si O O Si O O O O O O Hf O Hf O O O Hf O O O O O O O Hf O O Hf O O O Hf O Hf Hf Hf Hf O Hf O Hf Hf O Hf O O O O O Hf O O Hf Hf O O Hf Hf O O O O O O O O O Hf Hf O O O Hf O Hf Hf Ba Rb O Ba Ba Ba O O O O O O Ba Ba Rb", "tags": "010100001110000111011110010011111110011000011100010101100011100111101110222111122111211111221222111121221221211221212112212121111211122211211112111111111111111", "positions_angstrom": [[4.026, 0.804, 6.164], [6.976, 4.38, 11.058], [7.85, 9.579, 5.318], [7.92, 7.078, 9.72], [6.425, 9.243, 6.076], [7.815, 1.216, 8.532], [9.622, 6.257, 5.993], [5.628, 2.714, 8.811], [4.923, 8.284, 10.878], [4.408, 2.935, 11.76], [8.269, 5.109, 11.768], [0.784, 2.546, 5.473], [5.471, 4.987, 5.524], [0.204, 5.222, 5.293], [9.85, 6.064, 7.612], [5.407, 7.696, 9.423], [6.95, 2.087, 9.528], [1.598, 10.366, 9.78], [6.724, 6.075, 7.585], [6.517, 6.562, 9.12], [10.138, 4.534, 9.71], [3.883, 3.715, 10.434], [9.859, 4.775, 11.3], [9.876, 7.841, 5.646], [8.093, 5.905, 5.484], [5.983, 9.367, 11.544], [2.8, 4.302, 5.412], [1.184, 4.244, 7.486], [-0.043, 3.198, 13.814], [6.954, 1.175, 10.858], [1.511, 6.27, 9.312], [2.734, 2.204, 8.827], [7.761, 3.358, 10.086], [4.034, 3.235, 8.876], [0.726, 4.287, 14.668], [3.598, 0.368, 7.697], [8.024, 10.09, 8.441], [0.88, 7.141, 10.56], [4.678, 7.216, 12.01], [4.524, 2.376, 6.008], [1.084, 0.961, 5.776], [5.212, 10.276, 5.692], [9.383, 9.387, 5.888], [8.775, 8.208, 10.493], [9.0, 2.747, 14.306], [3.206, 2.884, 12.856], [1.238, 4.073, 5.874], [2.177, 0.593, 8.486], [4.113, 4.438, 7.665], [4.654, 1.32, 11.642], [6.049, 7.687, 5.677], [3.774, 9.348, 10.446], [2.629, 0.649, 5.296], [8.29, 9.645, 9.932], [6.013, 0.445, 11.954], [6.734, 9.429, 7.678], [9.28, 9.691, 7.493], [1.032, 0.646, 7.364], [6.126, 5.335, 10.099], [0.278, 6.088, 11.656], [10.251, 8.021, 9.858], [10.432, 10.447, 5.195], [4.257, 4.004, 6.107], [6.623, 0.544, 13.41], [0.951, 1.857, 13.722], [2.352, 9.685, 11.064], [1.743, 8.211, 11.429], [0.467, 5.274, 8.506], [2.494, 1.443, 13.409], [10.343, 3.529, 12.17], [2.25, 0.197, 12.311], [6.55, 6.152, 5.991], [4.902, 9.814, 23.996], [7.368, 8.395, 22.654], [2.353, 9.938, 24.11], [4.698, 3.927, 16.358], [8.197, 9.931, 20.43], [-0.482, 1.414, 22.061], [4.673, 5.696, 17.017], [9.876, 9.966, 24.152], [9.204, 1.391, 23.8], [3.099, 9.853, 20.19], [-0.484, 8.036, 22.005], [5.341, 7.211, 15.678], [8.971, 4.729, 23.667], [8.16, 8.39, 18.39], [2.482, 0.81, 18.158], [6.959, 6.829, 20.744], [7.709, 1.436, 18.726], [-0.26, 4.82, 22.015], [2.464, 6.596, 24.037], [7.392, 4.543, 22.483], [6.87, 10.163, 18.698], [-0.032, 3.054, 23.946], [7.837, 6.421, 24.127], [6.124, 10.0, 22.426], [6.706, 5.79, 17.524], [4.271, 3.059, 19.653], [4.296, 5.94, 19.143], [1.372, 9.686, 18.888], [4.932, 1.339, 22.191], [4.362, 8.256, 19.848], [3.607, 8.278, 23.548], [1.297, 3.05, 22.42], [9.485, 9.313, 16.528], [2.12, 8.305, 22.134], [1.009, 10.001, 22.503], [0.172, 7.992, 19.29], [3.659, 1.091, 23.8], [9.39, 0.984, 19.871], [1.672, 6.004, 20.105], [9.029, 8.07, 23.704], [-0.223, 6.481, 24.008], [4.78, 8.126, 21.883], [2.198, 4.843, 22.193], [-0.38, 0.142, 18.144], [5.185, 1.782, 24.808], [3.334, 4.656, 20.362], [5.488, 8.456, 18.241], [8.055, 3.001, 24.508], [6.333, 6.37, 22.61], [0.057, 4.537, 19.782], [7.443, 0.911, 23.079], [8.523, 7.607, 15.718], [3.727, 4.978, 23.702], [8.798, 7.755, 20.148], [0.655, 4.849, 17.905], [7.271, 9.854, 16.642], [5.563, 10.063, 20.354], [2.884, 3.055, 23.871], [0.852, 8.464, 16.862], [2.756, 6.139, 16.623], [1.662, 3.282, 20.389], [4.956, 6.807, 23.984], [2.137, 1.187, 22.279], [1.091, 6.505, 22.439], [6.935, 7.655, 16.892], [0.54, 10.322, 20.565], [5.416, 4.334, 24.488], [4.717, 5.015, 21.902], [4.015, 1.055, 19.473], [5.174, 0.686, 17.962], [1.406, 6.78, 17.985], [6.245, 2.848, 23.569], [9.297, 0.405, 12.712], [9.059, 4.891, 16.198], [5.87, 3.691, 12.088], [6.9, 7.337, 13.393], [6.846, 1.752, 15.67], [6.964, 4.269, 19.646], [8.772, 8.288, 12.064], [2.808, 8.145, 18.523], [9.683, 10.344, 15.015], [9.097, 5.85, 19.616], [9.372, 2.996, 19.864], [3.259, 0.966, 14.707], [3.716, 9.456, 16.255], [2.25, 3.036, 16.481], [2.59, 6.04, 13.626]]}, "run_times": ["melt and quench of 2 cells with the learned potential PET-MAD, 64 runs (159 atoms): 1,761 to 6,635 s each on 4 vCPUs (AMD EPYC, Intel Xeon).", "r²SCAN relaxation, 123 runs (159 atoms): 126 to 4,817 s each on 16 vCPUs (AMD EPYC, Intel Xeon).", "HSE06 single point, 4 runs (159 atoms): 655 to 1,001 s each on 16 vCPUs (Intel Xeon)."]}